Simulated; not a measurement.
{"formula": "Zr6C2N", "space_group": "P-31m", "property": "electric field gradients and quadrupole couplings", "method": {"name": "r²SCAN", "program": "dft", "known_error": "In our tests on 74 crystals, none a known magnet or with a U, 83 quadrupole couplings lay typically 10% from the measured ones, but small ones can be far off, and in four salts with nearly degenerate d orbitals Fe's Mössbauer splittings were mostly 1.6 to 3 times too large."}, "notes": ["The gradients are for atoms at rest. Vzz is the tensor's principal value of largest size. A coupling is the size of eQVzz/h, for the isotope's tabulated quadrupole moment Q (Stone, IAEA, INDC(NDS)-0833, 2021).", "The gradients are those of the magnetic state, whose order, uneven filling of the orbitals or slight distortion can give a site a gradient or an asymmetry that the structure's symmetry forbids. Where it makes a site's atoms differ, the largest is given. An NQR line leaves out the hyperfine field of that order, which would split it."], "caution": "Some of these results are doubtful; see the notes after them.", "values": {"sites": {"Zr": {"Vzz_1e21_V_per_m2": 2.33, "asymmetry": 0.2, "isotope": "91Zr", "quadrupole_coupling_size_MHz": 9.9, "highest_NQR_line_MHz": 2.95}, "C": {"Vzz_1e21_V_per_m2": 0.1, "asymmetry": 0.0}, "N": {"Vzz_1e21_V_per_m2": -0.02}}}, "structure": {"cell": {"a": 5.74, "c": 5.381}, "sites": [["Zr", "6k", 0.3314, 0, 0.2358], ["C", "2c", "1/3", "2/3", 0], ["N", "1a", 0, 0, 0]], "relaxed_in": "r²SCAN", "starting_structure": "a calculated one from the Alexandria database"}, "ground_state": {"method": "r²SCAN", "program": "dft", "energy_above_hull_meV_per_atom": 58, "magnetic_order": "ferromagnetic", "kind_of_order_is_decided_in_this_method": false}, "notes_on_the_results": {"notes": ["By Löwdin's projections, N's p orbital along the axis of Vzz holds 1.40 electrons, and the two across it 1.40 each on average. These counts move charge from anions to cations, so they compare only between sites with like neighbours, and to about 0.03 electron. In our tests an imbalance of under 0.2 electron followed the gradient poorly.", "At Zr and C, a coarser mesh of k-points may change the gradient by up to a quarter, or by 0.04 × 10²¹ V/m² where it is small.", "At N the asymmetry comes out as 0.00, with Vzz along c, and 14N's coupling and highest NQR line as 0.0077 and 0.0058 MHz. Only Vzz is given as a value, and it shows only that the gradient is near zero, since in a metal so small a one may be mostly the k-mesh's noise.", "The remaining notes are on the crystal's structure and ground state.", "Another structure of this formula, one from Alexandria in space group P4_2/mnm, lies 6 meV per atom below the crystal.", "The magnetic order is undecided, since the lowest states are too close to rank with confidence. DFT often gives a metal weak moments that the real one lacks, so this one's may not be real."]}, "run_times": {"this_property": ["r²SCAN single point with electric field gradients, 2 runs (9 atoms, spin-polarised): 30 s (1,452 k-points) and 57 s (2,940 k-points) on 16 vCPUs (AMD EPYC).", "r²SCAN single point (9 atoms, 9×9×9 k-mesh, spin-polarised): 25 s on 16 vCPUs (AMD EPYC).", "Together these used 30 vCPU-minutes."]}}